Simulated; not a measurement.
{"formula": "Ba2FePtO6", "space_group": "Fm-3m", "property": "optical response and colour of a metal", "method": {"name": "r²SCAN+U (U = 2.5 eV on Fe)", "program": "dft", "known_error": "In our tests on 21 metals, its reflectance near 633 nm missed the measured one by 4 percentage points in the median, but by 19 to 28 in copper, TiN and AuAl₂, and in an earlier test by 38 in VN."}, "notes": ["The spectrum is that of independent particles, without local fields or spin–orbit coupling. The free electrons' damping isn't calculated, but taken as 0.1 eV. The transitions between bands are smeared by 0.1 eV, and their lifetimes, which would smooth peaks and dips, are left out.", "A reflectance is a flat surface's at normal incidence, and the colour is that of its mirror reflection in daylight. They and ε are means over polarisations. The film is free-standing and has that mean ε, and the sunlight is AM1.5G. The sphere is far smaller than the wavelength, and a value for a range is a mean over photon energy. The dip is the lowest clear local minimum from 390 to 750 nm, and its place is only rough.", "These are the figures of the magnetic order that is given, and can change much with that order. The plasma energy and colour can be far off if the moments are false.", "The lowest plasmon is taken as the first energy at which ε₁ rises through zero with an ε₂ under 2, or under 5 if that zero is sharp. The strongest peak of energy loss can lie far higher.", "The remaining notes are on the crystal's structure and ground state.", "The magnetic orders were compared without spin–orbit coupling, which is strong on Pt, and can change which is lowest.", "r²SCAN+U can choose the wrong magnetic order, or give one to a crystal that really has none."], "caution": "The crystal's structure or ground state is in some doubt; see the notes after the results.", "structure": {"cell": {"a": 8.051}, "sites": [["Ba", "8c", 0.25, 0.25, 0.25], ["Fe", "4a", 0, 0, 0], ["Pt", "4b", 0.5, 0.5, 0.5], ["O", "24e", 0.2515, 0, 0]], "relaxed_in": "r²SCAN+U (U = 2.5 eV on Fe)", "starting_structure": "a calculated one from the Alexandria database"}, "values": {"unscreened_plasma_energy_of_free_electrons_eV": 1.91, "lowest_plasmon_eV": 0.8, "interband_onset_eV": null, "width_of_clear_window_above_plasmon_eV": 0.46, "reflectance_percent": {"450 nm": 21, "550 nm": 24, "633 nm": 24, "650 nm": 23}, "permittivity_at_633_nm": {"ε1": 7.5, "ε2": 3.1}, "dip_in_reflectance": {"wavelength_nm": 490, "reflectance_percent": 17}, "interband_ε2": {"0.5 eV": 1.9, "0.75 eV": 0.57, "1 eV": 0.43, "1.25 eV": 0.96, "1.5 eV": 2.2, "2 eV": 3.7, "3 eV": 3.4, "5 eV": 3.3}, "colour_CIELAB": {"L*": 56, "a*": 5, "b*": 5, "C*": 7}, "sunlight_absorbed_by_an_opaque_piece_percent": 76, "daylight_through_a_10_nm_film_percent": 62, "absorption_of_a_small_sphere_in_water_um2_per_um3": {"400 to 700 nm": 8.9, "700 to 1350 nm": 2.8}, "mean_interband_ε2_from_800_to_2500_nm": 0.99}, "ground_state": {"method": "r²SCAN+U", "program": "dft", "energy_above_hull_meV_per_atom": 18, "magnetic_order": "ferromagnetic"}, "notes_on_the_results": {"notes": ["With the transitions between bands, the lowest plasmon lies at 0.80 eV, where the mean ε₁ rises through zero and ε₂, with the free electrons' part, is 1.2.", "Up to 8 eV, the mean ε₂ of the transitions between bands has local peaks of 5.5 at 2.2 eV, 11 at 3.6 eV and 6.6 at 5.4 eV. It is already over 1 at 0.3 eV, the lowest energy that is looked at, so no onset is given. But it falls under 1 higher up. Counting only energies below 5 eV, it stays there longest from 0.60 eV, and that stretch ends at 1.26 eV. It stays under 1 from the plasmon up to 1.26 eV, which is a clear window of 0.46 eV.", "Between 0.5 and 5 eV, a small sphere of it in water absorbs with its most prominent peak at 0.68 eV, where its cross-section for each volume is 38 μm² per μm³ and ε is −3.1 + 1.8i. The sphere's plasmon needs ε₁ near −3.5 and a small ε₂.", "The remaining notes are on the crystal's structure and ground state.", "Another structure of this formula, one from Alexandria in space group R-3m, lies 8 meV per atom below the crystal.", "The Pt ions lie on a symmetry axis and, by a rough count from the net moment, may have their d level partly filled. Uniform strains that split it led to no clearly lower state, but no run started from a Jahn–Teller distortion that alternates from ion to ion. So r²SCAN+U could have missed a gap that needs such a distortion, or an order of the orbitals or charges.", "The crystal comes out as a metal with its U, which suits insulators: a U favours moments, and an order of charges or orbitals that would open a gap can be missed."]}, "run_times": {"this_property": ["r²SCAN+U single point with independent-particle optics (10 atoms, 864 k-points, 110 bands, k·p interpolation between the k-points, spin-polarised): 2.0 min on 4 vCPUs (AMD EPYC)."]}}